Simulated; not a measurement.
{"formula": "K5CuO2(CO3)", "space_group": "Aem2", "property": "spin–orbit splittings at the band edges", "method": {"name": "r²SCAN with spin–orbit coupling", "program": "dft", "known_error": "In our tests on 11 semiconductors with no atom heavier than tellurium, r²SCAN's split-off energies were typically 5% under the measured ones (in Carrier and Wei, arXiv:cond-mat/0403409), while its gaps are usually too narrow, and its spin splittings have had only one test against measurement (Sakano et al., arXiv:1205.3005)."}, "notes": ["The bands, and so the gap, were made self-consistent with spin–orbit coupling, with no atom moved.", "Coordinates of k are in the reciprocal axes of the conventional cell.", "The remaining notes are on the crystal's structure and ground state.", "r²SCAN binds monovalent Cu in oxides too weakly against divalent Cu and the metal, by about 0.1 eV for each Cu atom in our test against measurement. So it makes Cu₂O unstable against CuO and Cu, though the real one is stable.", "r²SCAN puts Cu's and Ag's filled d levels too high, so such a compound's gap is typically 0.8 to 1.5 eV too narrow, and can close."], "values": {"r²SCAN_gap_without_the_coupling_eV": 1.44, "r²SCAN_gap_with_the_coupling_eV": 1.44, "valence_top_at": "near k = (0.5, 0.83, 0)", "conduction_bottom_at": "Γ", "valence_spin_splitting_meV": 6, "valence_spin_splitting_coefficient_α_eV_Å": "under 0.05", "conduction_spin_splitting_meV": 0, "conduction_spin_splitting_coefficient_α_eV_Å": "under 0.05"}, "structure": {"cell": {"a": 8.848, "b": 10.605, "c": 10.351}, "sites": [["K", "4a", 0, 0, 0], ["K", "4c", 0.2674, 0.25, 0.0587], ["K", "4c", 0.2819, 0.25, 0.4328], ["K", "8d", 0.247, 0.0497, 0.7587], ["Cu", "4b", 0.5, 0, 0.0079], ["C", "4c", 0.0121, 0.25, 0.2757], ["O", "4c", 0.0877, 0.25, 0.8669], ["O", "8d", 0.0631, 0.1445, 0.2319], ["O", "8d", 0.2994, 0.0153, 0.5073]], "relaxed_in": "r²SCAN", "starting_structure": "a calculated one from the Alexandria database"}, "ground_state": {"method": "r²SCAN", "program": "dft", "energy_above_hull_meV_per_atom": 18, "magnetic_order": "none"}, "notes_on_the_results": {"notes": ["Without the coupling, neither edge is a threefold level that lies clear of the other bands, so no split-off energy is given.", "Spins at the valence edge: the band's two branches lie 5.7 meV apart. The edge lies 0.099 Å⁻¹ from the zone-boundary point k = (0.5, 1, 0), where time reversal makes them meet, and 1.3 meV higher than the band there. Near that point they have no splitting that is linear in k, or one with a coefficient under 0.05 eV Å. The fit gives about 0.028, which is too small to be resolved here.", "Spins at the conduction edge: the band's two branches lie within 1 meV of each other. Near Γ they have no splitting that is linear in k, or one with a coefficient under 0.05 eV Å."]}, "run_times": {"this_property": ["r²SCAN+SOC single point with band energies (24 atoms, 3×3×3 k-mesh, with a search for the band edges over many further k-points): 3.8 min on 16 vCPUs (Intel Xeon)."]}}